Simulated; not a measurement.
{"formula": "TaO(PO4)", "space_group": "Cc", "property": "electronic permittivity and Born charges", "method": {"name": "HSE06 perturbation theory, with the ions held, on the structure from r²SCAN", "program": "dft", "known_error": "In our tests of HSE06 on 19 crystals without moments, the electronic permittivity was typically 2% from the measured one, and at worst 35% too low."}, "notes": ["The indices and the reflectance, at normal incidence, hold well below the gap and above the vibrations, and the polarisability is by Clausius and Mossotti's relation. A single permittivity is a mean over directions, and the single index and the reflectance follow from the mean electronic permittivity. The principal indices are listed lowest first, and the birefringence is their spread.", "Tensors have x along a and y in the plane of a and b, and a Born tensor is that of the atom at its site's listed position, with a row for each direction of the field. An element's sites are numbered in the structure's order.", "The structure's stability wasn't tested in HSE06.", "The values leave out spin–orbit coupling.", "The remaining notes are on the crystal's structure and ground state.", "In a wide-gap oxide of Ti, V, Nb, Ta, Mo or W, the gap in r²SCAN is typically 0 to 15% below the measured edge of absorption, by our tests."], "caution": "The crystal's structure or ground state is in some doubt; see the notes after the results.", "values": {"electronic_permittivity": 3.47, "refractive_index": 1.86, "principal_refractive_indices": [1.76, 1.808, 2.012], "birefringence": 0.252, "reflectance_below_the_gap": 0.091, "electronic_polarisability_Å3_per_formula_unit": 9.59, "electronic_permittivity_tensor": [[3.45, 0, 0.33], [0, 3.1, 0], [0.33, 0, 3.87]], "born_charges_e": [{"site": "Ta", "mean": 7.19, "tensor": [[7.17, 0.15, 1.42], [1.55, 5.49, -0.13], [1.38, 0.15, 8.9]]}, {"site": "P", "mean": 4.59, "tensor": [[4.84, 0.01, -0.67], [0.02, 4.67, 0], [-0.57, 0, 4.24]]}, {"site": "O1", "mean": -2.12, "tensor": [[-1.41, 0.66, -0.39], [0.6, -3.03, 0.93], [-0.4, 1.14, -1.91]]}, {"site": "O2", "mean": -2.26, "tensor": [[-3.3, -0.71, 1.31], [-1.05, -1.56, 0.57], [1.27, 0.38, -1.93]]}, {"site": "O3", "mean": -2.99, "tensor": [[-2.48, 0.02, -2.49], [0, -1.03, 0.01], [-2.47, 0.02, -5.47]]}, {"site": "O4", "mean": -2.25, "tensor": [[-3.38, 0.66, 1.25], [1.03, -1.53, -0.53], [1.24, -0.36, -1.85]]}, {"site": "O5", "mean": -2.14, "tensor": [[-1.44, -0.69, -0.43], [-0.65, -3.0, -1.0], [-0.44, -1.2, -1.99]]}]}, "structure": {"cell": {"a": 7.442, "b": 7.404, "c": 7.486, "beta": 120.39}, "sites": [["Ta", "4a", 0, 0.247, 0], ["P", "4a", 0.2432, 0.3734, 0.7435], ["O", "4a", 0.0731, 0.4941, 0.5761], ["O", "4a", 0.149, 0.2538, 0.8406], ["O", "4a", 0.2447, 0.1791, 0.2448], ["O", "4a", 0.337, 0.2547, 0.6453], ["O", "4a", 0.4144, 0.4925, 0.9125]], "relaxed_in": "r²SCAN", "starting_structure": "a calculated one from the Open Quantum Materials Database"}, "ground_state": {"method": "r²SCAN", "program": "dft", "energy_above_hull_meV_per_atom": 20, "magnetic_order": "none"}, "notes_on_the_results": {"notes": ["The remaining notes are on the crystal's structure and ground state.", "The crystal lies 20 meV per atom above another structure of this formula, one from the Materials Project in space group Pnma."]}, "run_times": {"this_property": ["HSE06 single point (14 atoms, 16 k-points): 11 s on 16 vCPUs (Intel Xeon).", "HSE06 DFPT permittivity and Born charges with their ground state (14 atoms, 16 k-points, further k-points of its own for the field's response): 1.7 min on 16 vCPUs (Intel Xeon).", "Together these used 30 vCPU-minutes."]}}